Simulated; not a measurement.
{"formula": "C20H18S2", "space_group": "Cmc2_1", "property": "orbital make-up of the electronic states", "method": {"name": "r²SCAN+rVV10, with Löwdin's projections of the states", "program": "our DFT code", "known_error": "In our tests on 61 crystals, our DFT code and VASP agreed within 0.05 eV on a centre and 1 point on a share nine times in ten, but another choice of orbitals often changes a share by 10 to 60% of itself, and typically moves a centre by 0.1 eV, or by 0.3 for an early metal's d and 0.7 for a metal's p."}, "notes": ["Our DFT code projects the states on free atoms' orbitals, made orthogonal by Löwdin's method, and our own script averages over energy, so counts and shares are approximate.", "A shell's centre is the mean energy of the middle 80% of its filled states, over all its element's atoms, and its marks are the means around their 10% and 90% points. Its count includes its share of the bonds, so a formally empty shell has one too.", "Energies are from the valence-band top, and states are counted down to −12 eV, or −17 for C 2p and S 3p. A shell may have gaps between its marks, so its centre is a mean and needn't be a level. Weight in a distant band can pull a mark far out, and the centre too.", "The shares of the highest filled and the lowest empty state are means over any states that are degenerate with them. Those within 0.3 eV can differ, since a flatter band nearby can outweigh that state.", "The rest of the states lies in shells that aren't named, such as most elements' outer s, or in no orbital, as between the atoms.", "The remaining notes are on the crystal's structure and ground state.", "In a crystal of molecules, the gap in r²SCAN+rVV10 was typically 35 to 45% narrower than by G₀W₀ in our tests."], "values": {"filled_shells": {"C 2p": {"electrons_per_atom": 3.1, "centre_eV": null, "lower_mark_eV": null, "upper_mark_eV": -1.5}, "H 1s": {"electrons_per_atom": 0.7, "centre_eV": -5.99, "lower_mark_eV": -9.9, "upper_mark_eV": -3.3}, "S 3p": {"electrons_per_atom": 4.1, "centre_eV": -2.96, "lower_mark_eV": -8.1, "upper_mark_eV": -0.2}}, "shares_within_0.3_eV_of_the_valence_band_top_percent": {"S 3p": 55, "C 2p": 41, "H 1s": 3, "the rest": 1}, "shares_within_0.3_eV_of_the_conduction_band_bottom_percent": {"C 2p": 85, "S 3p": 3, "H 1s": 2, "the rest": 10}, "shares_of_the_highest_filled_state_percent": {"S 3p": 56, "C 2p": 41, "H 1s": 2, "the rest": 1}, "shares_of_the_lowest_empty_state_percent": {"C 2p": 86, "H 1s": 3, "S 3p": 1, "the rest": 9}}, "structure": {"cell": {"a": 31.574, "b": 7.394, "c": 6.751}, "sites": [["C", "4a", 0, 0.1332, 0], ["C", "4a", 0, 0.3296, 0.3521], ["C", "8b", 0.038, 0.281, 0.2634], ["C", "8b", 0.0383, 0.1822, 0.0874], ["C", "8b", 0.0796, 0.1356, 0.9894], ["C", "8b", 0.1368, 0.252, 0.6945], ["C", "8b", 0.1509, 0.3692, 0.5449], ["C", "8b", 0.1646, 0.1228, 0.7716], ["C", "8b", 0.1923, 0.359, 0.4763], ["C", "8b", 0.206, 0.1143, 0.7011], ["C", "8b", 0.2202, 0.2324, 0.5556], ["H", "4a", 0, 0.0578, 0.862], ["H", "4a", 0, 0.4055, 0.4897], ["H", "8b", 0.0678, 0.3209, 0.3307], ["H", "8b", 0.0803, -0.0058, 0.943], ["H", "8b", 0.1063, 0.1622, 0.0883], ["H", "8b", 0.1294, 0.4697, 0.4843], ["H", "8b", 0.1546, 0.0287, 0.8854], ["H", "8b", 0.2024, 0.4513, 0.3606], ["H", "8b", 0.2271, 0.0125, 0.7612], ["H", "8b", 0.2527, 0.2255, 0.5037], ["S", "8b", 0.0842, 0.2813, 0.773]], "relaxed_in": "r²SCAN+rVV10", "starting_structure": "a measured one from the Crystallography Open Database"}, "ground_state": {"method": "r²SCAN+rVV10", "program": "our DFT code", "energy_above_hull_meV_per_atom": 143, "magnetic_order": "none"}, "notes_on_the_results": {"notes": ["Part of C 2p lies far down, among the s bands, which pull its lower mark down to −11.6 eV, and can pull its centre too, which comes out at −5.45 eV, so neither is given as a value.", "The remaining notes are on the crystal's structure and ground state.", "Its volume ends 5% smaller than in the measured structure from which it began. The calculation leaves out thermal and zero-point expansion."]}, "run_times": {"this_property": ["Our DFT code, r²SCAN+rVV10 single point with density of states (80 atoms, 4×4×4 k-mesh, 8×8×8 k-mesh for the density of states): 13 min on 16 vCPUs (Intel Xeon)."]}}